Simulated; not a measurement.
{"property": "hyperfine couplings of a paramagnetic defect, as ESR and ENDOR would see them", "host": "wurtzite AlN", "formula": "AlN", "defect": "Mo on a site of Al", "symbol": "Mo_Al", "charge": 2, "spin_S": "1/2", "method": "Every coupling is calculated by DFT, and not measured, in the plane-wave PAW program VASP 6.6.1 (a patched build), with the tensors as in Szász, Hornos, Marsman and Gali (Phys. Rev. B 88, 075202). Each is under its method's name: the screened hybrid HSE06; DD-PBE0, an unscreened hybrid with a share of 1/ε∞ = 0.236 of exact exchange (with ε∞ from r²SCAN in our DFT code); the meta-GGA r²SCAN; or the GGA PBEsol. With less exact exchange a trapped carrier tends to spread further. The cell has 160 sites, on r²SCAN's lattice from our DFT code, with the Γ point alone, a cutoff of 400 eV and the PAW files Al_GW, Mo_sv_GW and N. The starting structure and the spin came from an earlier search over sites, shapes and spins, in r²SCAN and HSE06 in our DFT code. HSE06 relaxed it at that spin, aiming at forces under 0.05 eV/Å. Each method was then made self-consistent at that one structure and spin, from HSE06's orbitals. To show the one k-point's error, which is probably smaller in the hybrids, PBEsol was also run on a 2×2×2 Monkhorst–Pack mesh. The contact term includes VASP's perturbative term for the core's polarisation at Mo and N, which VASP finds with a GGA's potential in every method. It leaves out the frozen core's polarisation at Al. The calculation is scalar-relativistic, with no spin–orbit coupling, and so has no g shift and no orbital term. It has no vibrations either. Nuclear spins, moments and abundances are from EasySpin's table, after Stone (IAEA INDC(NDS)-0658 and 0650).", "lab_check": "For transition-metal guests' own nuclei, the method missed its check against 28 measured couplings: HSE06's median error in a coupling's size was 39%, with 8 within 30%. DD-PBE0's was 39%, r²SCAN's 51% and PBEsol's 48%. Even the 16 d³ and d⁵ ions of V to Fe, which have little orbital moment, were all too small in size in HSE06, by 30 to 57%. The 5 d⁷ and d⁸ ions of Co, Ni and Cu, whose orbital term is left out, were all too large, by 15 to 216%. For nuclei other than transition-metal guests' own, the method passed its check against 73 measured couplings of 45 centres: HSE06's median error in a coupling's size was 7%, with 65 within 30%. DD-PBE0's was 7%, r²SCAN's 10% and PBEsol's 19%. HSE06's median error in 16 measured quadrupole couplings' sizes was 8%, and 58 of 71 centres had the point group of their source's model. Signs weren't checked, and many of the measured values were read from abstracts or from others' tables. Another 8 measured centres have no finished calculation.", "known_error": "In tests in HSE06 on a few centres, the largest coupling of the atom with the most spin changed by up to 7% in a cell twice as large (5 centres, in SiC, AlN, Si₃N₄ and HfO₂), by up to 3% with a higher cutoff and finer grids (9 centres), and by under 1% when relaxed further (10). In the first two of those tests, weaker couplings changed by up to 11% and 6%. All of those were at the Γ point. For five more centres in smaller cells of InGaZnO₄, In₂O₃ and ZnO, three of them at a mean-value point, the higher cutoff and finer grids changed none by over 4%. In narrower gaps the spin reaches further, and the errors are larger: for Se⁺ in Si, in PBEsol, 512 sites on a mesh changed the nearest Si's coupling by about 20%, and a weaker one by over a factor of two. Each PAW file was tested on a few small radicals or free ions, against all-electron X2C in PySCF in the same functional, with the coupling's operator by our own code. Each isotope below has VASP's error in a for the worst test with s-like spin, and for the worst with pure p or d spin, whose a comes from polarisation alone, where there was such a test. Those errors are percentages of the all-electron HSE06 value, and a positive one lies on the side away from zero. With p or d spin, much of r²SCAN's and PBEsol's difference from HSE06 in a is this error in the core's treatment, so b and the atoms' spins compare the functionals more fairly. The field gradients weren't tested in that way. Quadrupole couplings of B, Zn, Ga, Ge and In may be somewhat off. Searching 47 defects again, with three times the random moves, found a state that was over 0.1 eV lower at 5 of their 154 stable charges (3%), all in oxides.", "definitions": "Couplings are for H = S·A·I, with the state's whole spin S, and include the sign of the isotope's magnetic moment. The isotropic part a is the contact term. The axial part b is half of the dipolar principal value of largest size, so an axial tensor has a + 2b along its axis and a − b across it. At g = 2, 28.0 MHz splits a line by 1 mT. Vzz is the electric field gradient's principal value of largest size, and η is |Vxx − Vyy|/|Vzz|. In the methods other than HSE06, b and Vzz are from the principal values whose axes lie nearest to HSE06's. An atom's spin is the net spin, in electrons, of all the space that is nearer to it than to any other atom, so a vacancy's is shared among its neighbours. The parts by angular momentum are those within its PAW sphere, which misses much of a diffuse orbital and can take in some of a neighbour's. Places are in Å from the defect's middle. They and the axes are in the Cartesian frame of the primitive cell below. A small v is a vacancy.", "notes": ["Spin lies in the d shell of Mo. Except in high-spin d⁵ and octahedral d³, the missing orbital term can change its couplings by up to a factor of three, or even their sign.", "The quadrupole coupling of Al may be somewhat too small, through its PAW file."], "structure_in_HSE06": {"in_words": "One Mo lies on a 4-fold site of Al, with 4 N at 1.88 to 1.95 Å.", "atoms_as_element_x_y_z_spin": ["Mo 0.00 0.00 0.00 0.76", "N 1.58 -0.91 -0.47 0.02", "N -1.62 -0.88 -0.51 0.04", "N -0.05 1.85 -0.51 0.04", "N -0.02 0.01 1.95 0.05"]}, "spin_on_all_atoms_by_element": {"HSE06": {"Al": 0.07, "Mo": 0.76, "N": 0.17}, "DD-PBE0": {"Al": 0.07, "Mo": 0.76, "N": 0.17}, "r²SCAN": {"Al": 0.07, "Mo": 0.75, "N": 0.18}, "PBEsol": {"Al": 0.09, "Mo": 0.7, "N": 0.21}, "PBEsol on the mesh": {"Al": 0.09, "Mo": 0.69, "N": 0.22}}, "isotopes": {"⁹⁵Mo": {"I": "5/2", "γ/2π_MHz/T": -2.788, "Q_barn": -0.022, "natural_abundance_percent": 15.92, "tests_on_radicals": {"with pure d spin": {"all_electron_a_in_HSE06_MHz": 182, "VASP's_error_percent": {"HSE06": -7, "r²SCAN": -14, "PBEsol": -7}}}}, "²⁷Al": {"I": "5/2", "γ/2π_MHz/T": 11.103, "Q_barn": 0.1466, "natural_abundance_percent": 100.0, "tests_on_radicals": {"with s-like spin": {"all_electron_a_in_HSE06_MHz": 640, "VASP's_error_percent": {"HSE06": -1, "r²SCAN": -5, "PBEsol": 0}}, "with pure p spin": {"all_electron_a_in_HSE06_MHz": -118, "VASP's_error_percent": {"HSE06": 4, "r²SCAN": 11, "PBEsol": -4}}, "VASP's_error_in_b_in_HSE06_percent": 0}}, "¹⁴N": {"I": "1", "γ/2π_MHz/T": 3.078, "Q_barn": 0.02044, "natural_abundance_percent": 99.632, "tests_on_radicals": {"with s-like spin": {"all_electron_a_in_HSE06_MHz": 127, "VASP's_error_percent": {"HSE06": 2, "r²SCAN": 13, "PBEsol": 5}}, "with pure p spin": {"all_electron_a_in_HSE06_MHz": 26.2, "VASP's_error_percent": {"HSE06": 6, "r²SCAN": 67, "PBEsol": 22}}, "VASP's_error_in_b_in_HSE06_percent": 3}}}, "about_the_shells": "No symmetry was imposed on the runs. The approximate point group has those of the crystal's operations that keep the nearby atoms within 0.07 Å (0.2 Å in a flexible network, if its bonds match), and the main spins and their couplings within 15%, in HSE06 or on a mesh if one was run. Spins and tensors are averaged over it, since the supercell and its k-point often have less symmetry than the defect. Where they split like nuclei by more than that, the group found is too low. A shell is the nuclei of one element that lie about as far from the defect's middle and whose principal values match within about 5% of the largest, by symmetry or by chance. Its values are their mean, and its place, neighbours and axis are those of one of them. Only the defect's own atoms, those with the most spin and the most strongly coupled are given, and none that lies nearly as close to the defect's image in the next cell. The values are for one frozen structure, whose spin can be gathered on fewer atoms than ESR finds. A real centre that hops or tunnels between like distortions shows their average, and one on another of the host's sites may differ.", "approximate_point_group": "Cs", "shells": [{"nucleus": "⁹⁵Mo", "count": 1, "role": "the defect's own and the one with the most spin in HSE06", "place_Å": "0.00 0.00 0.00", "neighbours": "4 N at 1.88 to 1.95 Å", "spin_on_each_atom": {"HSE06": 0.762, "DD-PBE0": 0.759, "r²SCAN": 0.749, "PBEsol": 0.696, "PBEsol on the mesh": 0.695}, "spin_in_its_sphere_in_HSE06": {"s": 0.004, "p": -0.003, "d": 0.7}, "isotropic_a_MHz": {"HSE06": 72.0, "DD-PBE0": 74.6, "r²SCAN": 68.8, "PBEsol": 49.8, "PBEsol on the mesh": 49.5}, "core's_part_of_a_in_HSE06_MHz": 17.0, "axial_b_MHz": {"HSE06": 30.9, "DD-PBE0": 30.9, "r²SCAN": 27.7, "PBEsol": 29.4, "PBEsol on the mesh": 29.4}, "principal_values_in_HSE06_MHz": [134, 41.1, 41.0], "axis_of_b_in_HSE06": "0.79 -0.46 0.40", "quadrupole_coupling_eQVzz/h_MHz": {"HSE06": -6.15, "DD-PBE0": -6.13, "r²SCAN": -5.79, "PBEsol": -5.81, "PBEsol on the mesh": -5.81}, "η_in_HSE06": 0.34}, {"nucleus": "²⁷Al", "count": 2, "place_Å": "-1.61 -0.90 -2.47", "from_the_nearest_atom_with_the_most_spin_Å": 3.08, "neighbours": "4 N at 1.86 to 1.96 Å", "spin_on_each_atom": {"HSE06": 0.007, "DD-PBE0": 0.007, "r²SCAN": 0.008, "PBEsol": 0.009, "PBEsol on the mesh": 0.009}, "spin_in_its_sphere_in_HSE06": {"s": 0.003, "p": 0.003, "d": 0.001}, "isotropic_a_MHz": {"HSE06": 22.9, "DD-PBE0": 23.2, "r²SCAN": 25.3, "PBEsol": 27.5, "PBEsol on the mesh": 27.1}, "axial_b_MHz": {"HSE06": 1.77, "DD-PBE0": 1.78, "r²SCAN": 1.76, "PBEsol": 1.83, "PBEsol on the mesh": 1.85}, "principal_values_in_HSE06_MHz": [26.5, 21.4, 20.9], "axis_of_b_in_HSE06": "0.11 0.08 0.99", "quadrupole_coupling_eQVzz/h_MHz": {"HSE06": 9.82, "DD-PBE0": 9.83, "r²SCAN": 9.48, "PBEsol": 9.51, "PBEsol on the mesh": 9.45}, "η_in_HSE06": 0.41}, {"nucleus": "²⁷Al", "count": 2, "place_Å": "-1.64 2.76 0.13", "from_the_nearest_atom_with_the_most_spin_Å": 3.21, "neighbours": "4 N at 1.86 to 1.94 Å", "spin_on_each_atom": {"HSE06": 0.008, "DD-PBE0": 0.008, "r²SCAN": 0.009, "PBEsol": 0.01, "PBEsol on the mesh": 0.01}, "spin_in_its_sphere_in_HSE06": {"s": 0.002, "p": 0.004, "d": 0.001}, "isotropic_a_MHz": {"HSE06": 18.0, "DD-PBE0": 18.3, "r²SCAN": 20.4, "PBEsol": 21.7, "PBEsol on the mesh": 20.7}, "axial_b_MHz": {"HSE06": 1.88, "DD-PBE0": 1.9, "r²SCAN": 1.95, "PBEsol": 2.07, "PBEsol on the mesh": 2.06}, "principal_values_in_HSE06_MHz": [21.8, 16.4, 15.9], "axis_of_b_in_HSE06": "0.87 -0.46 -0.15", "quadrupole_coupling_eQVzz/h_MHz": {"HSE06": 6.97, "DD-PBE0": 6.97, "r²SCAN": 6.66, "PBEsol": 6.68, "PBEsol on the mesh": 6.66}, "η_in_HSE06": 0.47}, {"nucleus": "²⁷Al", "count": 2, "place_Å": "1.55 -2.77 0.13", "from_the_nearest_atom_with_the_most_spin_Å": 3.17, "neighbours": "4 N at 1.85 to 1.95 Å", "spin_on_each_atom": {"HSE06": 0.006, "DD-PBE0": 0.006, "r²SCAN": 0.007, "PBEsol": 0.007, "PBEsol on the mesh": 0.007}, "spin_in_its_sphere_in_HSE06": {"s": 0.002, "p": 0.003, "d": 0.001}, "isotropic_a_MHz": {"HSE06": 16.2, "DD-PBE0": 16.3, "r²SCAN": 18.2, "PBEsol": 19.0, "PBEsol on the mesh": 17.3}, "axial_b_MHz": {"HSE06": 1.59, "DD-PBE0": 1.6, "r²SCAN": 1.63, "PBEsol": 1.7, "PBEsol on the mesh": 1.72}, "principal_values_in_HSE06_MHz": [19.3, 14.8, 14.3], "axis_of_b_in_HSE06": "-0.18 0.92 -0.35", "quadrupole_coupling_eQVzz/h_MHz": {"HSE06": 8.4, "DD-PBE0": 8.4, "r²SCAN": 8.03, "PBEsol": 8.06, "PBEsol on the mesh": 8.03}, "η_in_HSE06": 0.49}, {"nucleus": "²⁷Al", "count": 2, "place_Å": "-0.02 1.86 2.61", "from_the_nearest_atom_with_the_most_spin_Å": 3.2, "neighbours": "4 N at 1.87 to 1.96 Å", "spin_on_each_atom": {"HSE06": 0.008, "DD-PBE0": 0.008, "r²SCAN": 0.009, "PBEsol": 0.011, "PBEsol on the mesh": 0.011}, "spin_in_its_sphere_in_HSE06": {"s": 0.002, "p": 0.004, "d": 0.001}, "isotropic_a_MHz": {"HSE06": 14.5, "DD-PBE0": 14.7, "r²SCAN": 16.8, "PBEsol": 16.9, "PBEsol on the mesh": 17.4}, "axial_b_MHz": {"HSE06": 2.0, "DD-PBE0": 2.01, "r²SCAN": 2.04, "PBEsol": 2.22, "PBEsol on the mesh": 2.21}, "principal_values_in_HSE06_MHz": [18.5, 12.8, 12.2], "axis_of_b_in_HSE06": "-0.17 0.94 0.29", "quadrupole_coupling_eQVzz/h_MHz": {"HSE06": 7.0, "DD-PBE0": 7.0, "r²SCAN": 6.7, "PBEsol": 6.79, "PBEsol on the mesh": 6.75}, "η_in_HSE06": 0.15}, {"nucleus": "¹⁴N", "count": 1, "place_Å": "-0.02 0.01 1.95", "from_the_nearest_atom_with_the_most_spin_Å": 1.95, "neighbours": "1 Mo at 1.95 Å and 3 Al at 1.96 Å", "spin_on_each_atom": {"HSE06": 0.053, "DD-PBE0": 0.054, "r²SCAN": 0.056, "PBEsol": 0.062, "PBEsol on the mesh": 0.063}, "spin_in_its_sphere_in_HSE06": {"p": 0.02}, "isotropic_a_MHz": {"HSE06": -2.0, "DD-PBE0": -2.03, "r²SCAN": 0.73, "PBEsol": -2.24, "PBEsol on the mesh": -2.24}, "core's_part_of_a_in_HSE06_MHz": -1.79, "axial_b_MHz": {"HSE06": 3.26, "DD-PBE0": 3.25, "r²SCAN": 3.2, "PBEsol": 3.15, "PBEsol on the mesh": 3.15}, "principal_values_in_HSE06_MHz": [-5.64, -4.89, 4.51], "axis_of_b_in_HSE06": "0.50 0.87 0.00", "quadrupole_coupling_eQVzz/h_MHz": {"HSE06": -0.82, "DD-PBE0": -0.82, "r²SCAN": -0.81, "PBEsol": -0.71, "PBEsol on the mesh": -0.72}, "η_in_HSE06": 0.2}, {"nucleus": "¹⁴N", "count": 2, "place_Å": "-1.62 -0.88 -0.51", "from_the_nearest_atom_with_the_most_spin_Å": 1.91, "neighbours": "1 Mo at 1.91 Å and 3 Al at 1.94 to 1.97 Å", "spin_on_each_atom": {"HSE06": 0.044, "DD-PBE0": 0.044, "r²SCAN": 0.046, "PBEsol": 0.053, "PBEsol on the mesh": 0.053}, "spin_in_its_sphere_in_HSE06": {"p": 0.015}, "isotropic_a_MHz": {"HSE06": -1.65, "DD-PBE0": -1.66, "r²SCAN": 0.68, "PBEsol": -1.68, "PBEsol on the mesh": -1.68}, "core's_part_of_a_in_HSE06_MHz": -1.42, "axial_b_MHz": {"HSE06": 2.91, "DD-PBE0": 2.91, "r²SCAN": 2.87, "PBEsol": 2.79, "PBEsol on the mesh": 2.81}, "principal_values_in_HSE06_MHz": [-4.8, -4.33, 4.18], "axis_of_b_in_HSE06": "-0.47 0.15 0.87", "quadrupole_coupling_eQVzz/h_MHz": {"HSE06": -0.76, "DD-PBE0": -0.76, "r²SCAN": -0.76, "PBEsol": -0.66, "PBEsol on the mesh": -0.66}, "η_in_HSE06": 0.19}, {"nucleus": "¹⁴N", "count": 1, "place_Å": "1.58 -0.91 -0.47", "from_the_nearest_atom_with_the_most_spin_Å": 1.88, "neighbours": "1 Mo at 1.88 Å and 3 Al at 1.95 to 2.01 Å", "spin_on_each_atom": {"HSE06": 0.017, "DD-PBE0": 0.017, "r²SCAN": 0.017, "PBEsol": 0.024, "PBEsol on the mesh": 0.024}, "spin_in_its_sphere_in_HSE06": {"s": -0.001, "p": -0.003}, "isotropic_a_MHz": {"HSE06": -2.55, "DD-PBE0": -2.53, "r²SCAN": -1.28, "PBEsol": -2.21, "PBEsol on the mesh": -2.18}, "core's_part_of_a_in_HSE06_MHz": 0.05, "axial_b_MHz": {"HSE06": 1.7, "DD-PBE0": 1.7, "r²SCAN": 1.71, "PBEsol": 1.51, "PBEsol on the mesh": 1.54}, "principal_values_in_HSE06_MHz": [-4.75, -3.75, 0.86], "axis_of_b_in_HSE06": "0.50 0.87 0.00", "quadrupole_coupling_eQVzz/h_MHz": {"HSE06": 0.52, "DD-PBE0": 0.52, "r²SCAN": 0.53, "PBEsol": 0.56, "PBEsol on the mesh": 0.58}, "η_in_HSE06": 0.83}], "agreement_between_methods": {"about": "Each is against HSE06. The overlap is 1 − Σ|s − s′|/Σ(|s| + |s′|) over all atoms, and is 1 where their spins are the same. The counts and the mean are over the shells above that have a principal value of 5 MHz or more in HSE06, and the mean is of the changes' sizes, in the principal value whose axis lies nearest to that of HSE06's largest. DD-PBE0 has nearly HSE06's share of exact exchange in this host, so their agreement is little test.", "DD-PBE0": {"overlap_of_the_atoms'_spins": 1.0, "shells_with_the_same_sign_of_a": "6 of 6", "same_strongest_shell": true, "mean_change_in_the_largest_principal_value_percent": 1}, "r²SCAN": {"overlap_of_the_atoms'_spins": 0.98, "shells_with_the_same_sign_of_a": "5 of 6", "same_strongest_shell": true, "mean_change_in_the_largest_principal_value_percent": 16}, "PBEsol": {"overlap_of_the_atoms'_spins": 0.93, "shells_with_the_same_sign_of_a": "6 of 6", "same_strongest_shell": true, "mean_change_in_the_largest_principal_value_percent": 15}}, "host_crystal": {"space_group": "P6_3mc", "primitive_cell_Å": ["3.1071 0.0000 0.0000", "-1.5536 2.6908 0.0000", "0.0000 0.0000 4.9789"], "supercell_matrix": [[-4, 0, 0], [1, -2, 2], [2, 5, 0]], "nearest_image_Å": 12.4}, "run_times": ["a rough start in PBEsol or PBEsol+U, an HSE06 relaxation, and the couplings in HSE06 and then in the three other methods, and in PBEsol on a mesh, in VASP (160 atoms): 4,926 s on 16 vCPUs (AMD EPYC)."]}